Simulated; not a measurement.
{"formula": "AgZn3GaS5", "space_group": "P1", "property": "point defect", "of": {"defect": "Ag on Zn's site", "site": ["Zn", "1a", 0.0056, 0.7866, 0.407]}, "method": {"name": "r²SCAN supercell at one k-point, searched from several starting structures in PBEsol, corrected for its size, and set against HSE06's band edges", "program": "VASP 6.6.1, with our DFT code for the band edges and the permittivity, and pydefect 0.10.1 for the correction", "known_error": "This sort of defect wasn't checked systematically, but donors' levels deeper than 0.1 eV were 0.4 eV from measured ones on average, and anion vacancies' 0.6 eV, and localised holes were up to 0.8 eV too deep; formation energies were 0.5 eV off for Schottky and Frenkel pairs, nearly all in halides, and a like calculation of neutral oxygen vacancies was 0.8 eV off."}, "notes": ["Where Ag has a partly filled d or f shell, its levels are less sure, since r²SCAN misplaces such a shell.", "The remaining notes are on the crystal's structure and ground state.", "r²SCAN puts Cu's and Ag's filled d levels too high, so such a compound's gap is typically 0.6 to 1.1 eV too narrow, and can close."], "caution": "Some of these results are doubtful; see the notes after them.", "structure": {"cell": {"a": 6.339, "b": 6.667, "c": 10.193, "alpha": 70.97, "beta": 90, "gamma": 89.96}, "sites": [["Ag", "1a", 0, 0, 0], ["Ag", "1a", 0.4981, 0.1329, 0.4015], ["Zn", "1a", 0.0056, 0.7866, 0.407], ["Zn", "1a", 0.0064, 0.4077, 0.1982], ["Zn", "1a", 0.497, 0.3434, 0.9973], ["Zn", "1a", 0.5087, 0.9243, 0.8072], ["Zn", "1a", 0.512, 0.5241, 0.6027], ["Zn", "1a", 1.0029, 0.596, 0.8029], ["Ga", "1a", 0.0052, 0.1915, 0.6002], ["Ga", "1a", 0.5057, 0.7268, 0.2027], ["S", "1a", 0.1007, 0.1283, 0.4016], ["S", "1a", 0.1356, 0.5154, 0.6051], ["S", "1a", 0.1349, 0.3567, 1.0011], ["S", "1a", 0.1393, 0.9303, 0.784], ["S", "1a", 0.1457, 0.7206, 0.2161], ["S", "1a", 0.6025, 0.9985, 0.0085], ["S", "1a", 0.6338, 0.6, 0.7976], ["S", "1a", 0.6369, 0.7737, 0.4], ["S", "1a", 0.6377, 0.4181, 0.1877], ["S", "1a", 0.6456, 0.1926, 0.6179]], "relaxed_in": "r²SCAN", "starting_structure": "a calculated one from the Materials Project"}, "values": {"host_band_gap_eV": 2.85, "stable_charges": [0, -1], "further_charges_may_be_stable": true, "transition_levels": [{"charges": "0/-1", "above_valence_band_eV": 0.66, "below_conduction_band_eV": 2.19, "kind": "hole localised at the defect"}], "formation_energy_with_fermi_level_at_valence_band_top_eV": {"0": 0.76, "-1": 1.43}, "formation_energy_with_fermi_level_in_mid_gap_eV": 0.0, "growth_for_these_energies": {"favours_the_defect": "most", "chemical_potentials_from_elements_at_0_K_eV": {"Ag": -0.17, "Zn": -1.93}, "in_equilibrium_with": ["the phases into which the crystal would decompose, in its place", "solid ZnS from the Materials Project", "solid AgS₂ (structure by analogy)", "solid Ag₂S from the Materials Project"]}, "opposite_growth": {"chemical_potentials_from_elements_at_0_K_eV": {"Ag": 0.0, "Zn": -1.17}, "in_equilibrium_with": ["the phases into which the crystal would decompose, in its place", "elemental Ag", "solid AgGaS₂ from the Materials Project", "solid ZnGa₂S₄ from the Materials Project"], "adds_to_formation_energy_eV": 0.59}, "unpaired_electrons": {"0": 1, "-1": 0}}, "ground_state": {"method": "r²SCAN", "program": "our DFT code", "energy_above_hull_meV_per_atom": 13, "magnetic_order": "none"}, "notes_on_the_results": {"notes": ["Charges from +1 to −3 were calculated, in a supercell of 80 atoms whose images lie 12.0 Å apart. There, at one mean-value k-point, away from Γ, VASP relaxed 18 defect structures with PBEsol, and then, with r²SCAN, the best at each charge that the defect held. A relaxation stops, often at its first step in the second functional, once it is predicted to gain under 4 meV more in the first or 8 meV in the second, and that gain is counted. One that runs out of steps may have up to 50 meV left. The size correction (after Kumagai and Oba) uses a static permittivity of 8.5 to 8.9 by axis. Of three sites it is on the one that is lowest at a charge of −1, by 0.14 and 0.24 eV in PBEsol. Its other charges were started only there, and on another site its levels may differ. Of the six sites that Zn has, only three were calculated.", "Aligned by the mean electrostatic potential, HSE06's valence-band top lies 0.48 eV below r²SCAN's, and its conduction-band bottom 0.21 eV above r²SCAN's, whose gap is 2.16 eV with the supercell's settings. Unless it is said below, a deep level stays put while those edges move, so its depth changes by that edge's shift.", "At the level (0/−1) the hole is localised on and around one Ag (one with 4 S neighbours). Its energy is taken from the orbital that it empties, in the distorted cell with that orbital filled, since r²SCAN would spread it out, and moves with the valence-band top from r²SCAN to HSE06. In our tests holes that spread this far over their neighbours came out 0.2 to 0.3 eV too deep in a cell of the usual size. It isn't known whether the defect can turn positive, since no starting structure put a second hole into the first one's distortion.", "At a charge of −1, it has 4 S at 2.49 to 2.52 Å, where Zn had 4 S at 2.31 to 2.38 Å. At a charge of 0 the defect has the localised hole. 27% of its orbital is on one Ag, with 30% in all on two S and 13% on another Ag nearby. The first Ag's 4 bonds to S, of 2.49 to 2.52 Å, change by between −0.06 and +0.01 Å.", "These energies put the crystal 13 meV per atom above its competing phases of other formulas, which is within the functional's error, so it is taken as level with them, which narrows the chemical potentials' range or fixes them.", "The following capture's numbers are only for information, and aren't settled, since the carrier is loosely trapped, and in GaN such a one's emission came out 0.8 eV too low. At a charge of 0 the defect can capture an electron from the conduction-band bottom, which frees 2.19 eV. The atoms then move, by 1.8 amu^½ Å in mass-weighted distance, and give 0.19 eV to phonons, so the emission peaks at 2.00 eV. Of that relaxation, 0.09 eV is the correction for the cell's size, mostly for the ions' polarisation beyond it. The motion and its forces are only those within the cell. By the forces that set off that motion, the phonons' mean energy is 35 meV, and so the Huang–Rhys factor is 5.5. That makes the band 0.19 eV wide at half its height in the cold, and 0.25 eV at 300 K. The two states' parabolas cross 5.2 eV up, which is the classical barrier to capture without light. Any error in HSE06's gap passes into these energies.", "With the Fermi level less than 1.43 eV below the conduction-band bottom its energy is below zero, so it would form until it had pushed the Fermi level back.", "Only the nearest neighbours are listed, so longer bonds may be left out. HSE06 often makes so wide a gap too narrow, by a few tenths of an eV or, in the widest, by over 2 eV, so levels may lie further from one edge or both than is given, and one just inside the true gap may be missed. The edges' error also passes into the formation energies of charged states, and of those with a shallow or localised carrier."]}, "run_times": {"this_property": ["Our DFT code, r²SCAN single point (20 atoms, 24 k-points): 15 s on 4 vCPUs (AMD EPYC 9R45).", "Our DFT code, HSE06 single point (20 atoms, 24 k-points): 3.4 min on 16 vCPUs (AMD EPYC).", "Our DFT code, r²SCAN single point with band energies (20 atoms, 75 k-points, bands at 4 k-points): 51 s on 4 vCPUs (AMD EPYC 9R45).", "Our DFT code, r²SCAN DFPT Γ-point phonons, permittivity and Born charges with their ground state (20 atoms, 36 k-points, further k-points of its own for the field's response): 3.8 min on 16 vCPUs (AMD EPYC).", "pydefect, finite-size charge corrections, 25 runs: 2 to 3 s each on 4 vCPUs (Intel Xeon), summing to 54 s.", "Its runs, timed or not, include those on the perfect crystal, and any on an element, but not those behind its hull of competing phases."]}}